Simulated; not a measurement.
{"material": "C2/c BiVO₄(010) on Pnma GeSe(001)", "family": "junctions of semiconductors and insulators", "design": {"substrate": "GeSe", "film": "BiVO4", "fit": 1}, "method": "One abrupt interface between two stoichiometric slabs in vacuum, at 0 K, with the film strained to the substrate. Indices are on the axes of each space group's standard setting. Each crystal was relaxed beforehand in r²SCAN+rVV10 in VASP. The learned potential PET-MAD ranked its faces and endings, and with D3 chose the arrangement, and but for magnetic metals and some other magnets set the film's thinning and inner displacements and each slab's far face, which DFT holds as they are. r²SCAN+rVV10 in our DFT code (PAW, 480 eV, dipole correction) relaxed up to 6 Å on each side of the interface, and the same atoms of each slab alone, for up to three pairs of endings. The values are those of the pair with the highest work of separation less the cost of its two cuts, which is the potential's less what the bare slabs gain in DFT. Band edges are those of the unstrained bulk crystals in HSE06, plus any spin–orbit shift, lined up by the atoms' potentials in each slab's middle, and followed to the interface along any field there. The spin–orbit shifts of BiVO₄ are HSE06's own, on that build. They're how far the whole zone's edges move, against the mean potential, when the coupling is turned on. The spin–orbit shifts of GeSe are from r²SCAN in VASP.", "check_against_measurements": {"summary": "The valence offsets were compared with published measurements on 103 pairs, whatever face was measured, and the conduction offsets on 40, many of them derived from measured gaps. They were 0.91 and 0.93 eV off (root mean square). Half of the valence offsets were within 0.38 eV, but 19 missed by over 1 eV, and the worst by 3.9 eV. Sorted afterwards, those with a face that is said to be made neutral by a partly filled plane, or with a warning of a field, did no better than predicting no change, and those with a gap of over 6 eV were about 1.2 eV off. The work and the dipole are unchecked. About a fifth of the library was added after this comparison: most of its magnets, ordered alloys and semimetals, every crystal of over 24 atoms, and those with Pr, Nd or a noble gas.", "properties": {"valence offset": {"bar": "missed, with a mean error in a change of 0.92 eV, against a bar of 0.35 and 1.76 for predicting no change", "least_change_taken_as_resolved": "0.95 eV"}, "conduction offset": {"bar": "missed, with a mean error in a change of 0.70 eV, against a bar of 0.35 and 1.42 for predicting no change", "least_change_taken_as_resolved": "0.95 eV"}}}, "known_limit": "Our DFT code often warns that a k-mesh, which is shifted off Γ, lacks the crystal's symmetry. For 107 bulk crystals with that warning, the HSE06 gaps were within 0.1 eV of VASP's. Its effect on the slabs is untested.", "warnings": ["Nothing tests how far the two crystals would react in time, or whether this interface could be grown. Other faces, endings or oxygen contents can give very different values."], "caution": "Some of these results are doubtful; see the notes after them.", "substrate": {"formula": "GeSe", "space_group": "Pnma", "lattice_lengths_A": [10.904, 3.785, 4.571], "face": "(001)", "cells_in_the_ending": 1, "outer_planes_before_relaxing": "Ge, Se₂ at 1.8 Å, Ge at 2.3 Å", "on_the_relaxed_bare_face": "each element's outermost atom lies at a depth of 0.0 Å for Ge and 1.3 Å for Se", "hse06_gap_eV": 1.33, "r2scan_rvv10_gap_without_spin_orbit_coupling_eV": 1.04, "spin_orbit_coupling_included": true, "bare_ionisation_energy_eV": 4.86, "bare_electron_affinity_eV": 3.53}, "film": {"formula": "BiVO4", "space_group": "C2/c", "lattice_lengths_A": [7.231, 11.564, 5.11], "face": "(010)", "cells_in_the_ending": 1, "outer_planes_before_relaxing": "O₂, BiV at 0.9 Å, O₂ at 1.8 Å, O₂ at 2.9 Å", "on_the_relaxed_bare_face": "each element's outermost atom lies at a depth of 0.0 Å for O, 1.0 Å for V and 1.1 Å for Bi", "note": "The lattice lengths are the unstrained crystal's, and the bare levels the strained film's.", "hse06_gap_eV": 3.01, "r2scan_rvv10_gap_without_spin_orbit_coupling_eV": 2.34, "spin_orbit_coupling_included": true, "bare_ionisation_energy_eV": 7.86, "bare_electron_affinity_eV": 4.85}, "fit": "3 cells of BiVO₄(010) on 2 of GeSe(001), with [102] along [010], in 82.6 Å² and 224 atoms; the film is strained by +4.7% and +0.5% in the plane and −1.9% along its normal", "values": {"valence_offset_eV": -2.47, "conduction_offset_eV": -0.79, "work_of_separation_J_per_m2": 0.37, "shortest_distance_across_A": 1.97, "interface_dipole_eV": 0.54, "alignment": "staggered (type II), with the lower conduction edge in BiVO₄ and the higher valence edge in GeSe"}, "standard_errors": {"work_of_separation_J_per_m2": 0.05, "valence_offset_eV": 0.04, "conduction_offset_eV": 0.04, "interface_dipole_eV": 0.06, "shortest_distance_across_A": 0.31}, "definitions": {"valence_offset_eV": "The film's valence edge less the substrate's.", "conduction_offset_eV": "The film's conduction edge less the substrate's.", "work_of_separation_J_per_m2": "The energy to part the interface into two relaxed slabs, with the film still strained.", "shortest_distance_across_A": "The shortest distance between an atom of the substrate and one of the film.", "interface_dipole_eV": "How far joining raises the film's levels against the substrate's, from where a common vacuum level puts them.", "standard_errors": "Rough allowances for tied endings, a field in a slab, charge in r²SCAN's bands or a semimetal's gap on the k-mesh. They aren't statistical, and leave out the method's own error."}, "search": ["the learned potential PET-MAD, with D3's dispersion, relaxed 32 placings of 2 pairs of endings, and has a work of separation of 0.42 J/m² for this one", "GeSe ends, before relaxing and in one cell of its face, in Ge, Se₂ at 1.8 Å, Ge at 2.3 Å", "BiVO₄ ends, before relaxing and in one cell of its face, in O₂, BiV at 0.9 Å, O₂ at 1.8 Å, O₂ at 2.9 Å"], "other_endings": ["in the same DFT with BiVO₄ ending in another arrangement of the same planes, which ranks 0.04 J/m² behind: valence offset −2.55 eV, conduction offset −0.87 eV, dipole +0.42 eV and work of separation 0.27 J/m², with a bare ionisation energy of 7.83 eV for BiVO₄ and O–Ge nearest across (its joined cell's furthest atom, of Ge, moved 1.06 Å)", "another pair of endings ties with the first, in this ranking or in the potential's alone, so its values could have come first"], "bonding": "shortest distance across 1.97 Å (O–Ge, the film's atom first); contacts within 1.17 times their covalent radii and 0.7 Å of both atoms' shortest: O–Ge 1.2 per nm² at 1.97 Å, Bi–Ge 1.2 per nm² at 2.95 Å", "structure": {"cell_A": [[-7.571, 0.0, 0.0], [-3.785, -10.904, 0.0], [0.0, 0.0, 60.48]], "symbols": "Ge Se Se Ge Ge Se Se Ge Ge Se Se Ge Ge Se Se Ge Ge Se Se Ge Ge Se Se Ge Ge Se Se Ge Ge Se Se Ge Ge Se Se Ge Ge Se Se Ge Ge Se Se Ge Ge Se Se Ge Ge Se Se Ge Ge Se Se Ge Ge Se Se Ge Ge Se Se Ge Ge Se Se Ge Ge Se Se Ge Ge Se Se Ge Ge Se Se Ge O O V Bi O O O O Bi V O O O O V Bi O O O O Bi V O O O O V Bi O O O O Bi V O O O O V Bi O O O O Bi V O O O O V Bi O O O O Bi V O O O O V Bi O O O O Bi V O O O O V Bi O O O O Bi V O O O O V Bi O O O O Bi V O O O O V Bi O O O O Bi V O O O O V Bi O O O O Bi V O O O O V Bi O O O O Bi V O O O O V Bi O O O O Bi V O O", "substrate_atoms": 80, "positions_from_the_learned_potential_A": [[-4.73, -10.39, 7.18], [-6.62, -9.37, 8.54], [-4.73, -1.71, 8.46], [-6.63, -6.8, 9.01], [-6.63, -1.33, 10.14], [-4.73, -7.1, 10.68], [-6.62, -3.82, 10.76], [-4.73, -9.61, 11.33], [-4.73, -4.09, 12.45], [-6.62, -9.29, 13.01], [-4.73, -1.61, 13.12], [-6.62, -6.8, 13.6], [-6.62, -1.34, 14.82], [-4.73, -7.06, 15.3], [-6.62, -3.84, 15.4], [-4.73, -9.56, 15.88], [-4.73, -4.11, 17.11], [-6.62, -9.29, 17.58], [-4.73, -1.61, 17.69], [-6.62, -6.8, 18.17], [-6.62, -1.34, 19.39], [-4.73, -7.06, 19.87], [-6.62, -3.84, 19.97], [-4.73, -9.56, 20.45], [-4.73, -4.11, 21.68], [-6.62, -9.29, 22.16], [-4.73, -1.61, 22.26], [-6.62, -6.8, 22.74], [-6.62, -1.34, 23.96], [-4.73, -7.06, 24.44], [-6.62, -3.83, 24.5], [-4.74, -9.56, 25.11], [-4.75, -4.1, 26.23], [-6.64, -9.33, 26.83], [-4.66, -1.58, 26.8], [-6.69, -6.85, 27.44], [-6.56, -1.44, 28.53], [-4.75, -7.15, 29.1], [-6.58, -3.95, 28.58], [-4.82, -4.83, 30.07], [-8.52, -10.39, 7.18], [-10.41, -9.37, 8.54], [-0.95, -1.71, 8.46], [-2.84, -6.8, 9.01], [-2.84, -1.33, 10.14], [-8.52, -7.1, 10.68], [-2.84, -3.82, 10.76], [-8.52, -9.61, 11.33], [-8.52, -4.09, 12.45], [-10.41, -9.29, 13.01], [-0.95, -1.61, 13.12], [-2.84, -6.8, 13.6], [-2.84, -1.34, 14.82], [-8.52, -7.06, 15.3], [-2.84, -3.84, 15.4], [-8.52, -9.56, 15.88], [-8.52, -4.11, 17.11], [-10.41, -9.29, 17.58], [-0.95, -1.61, 17.69], [-2.84, -6.8, 18.17], [-2.84, -1.34, 19.39], [-8.52, -7.06, 19.87], [-2.84, -3.84, 19.97], [-8.52, -9.56, 20.45], [-8.52, -4.11, 21.68], [-10.41, -9.29, 22.16], [-0.95, -1.61, 22.26], [-2.84, -6.8, 22.74], [-2.84, -1.34, 23.96], [-8.52, -7.06, 24.44], [-2.83, -3.82, 24.44], [-8.53, -9.56, 25.12], [-8.54, -4.13, 26.15], [-10.43, -9.31, 26.81], [-0.94, -1.62, 26.84], [-2.88, -6.8, 27.38], [-2.81, -1.44, 28.53], [-8.63, -7.24, 29.13], [-2.84, -3.99, 28.84], [-8.65, -5.06, 30.36], [-4.94, -4.68, 53.16], [-4.44, -7.34, 53.3], [-4.71, -6.11, 52.28], [-8.53, -6.24, 52.23], [-3.15, -5.85, 51.4], [-6.3, -6.49, 51.46], [-8.08, -4.67, 50.45], [-5.09, -3.92, 50.46], [-2.8, -4.3, 49.6], [-6.61, -4.29, 49.6], [-6.2, -5.66, 48.67], [-6.98, -2.93, 48.64], [-8.88, -4.66, 47.68], [-4.31, -3.92, 47.68], [-8.48, -6.1, 46.76], [-4.71, -6.11, 46.78], [-7.1, -5.68, 45.84], [-6.05, -2.89, 45.83], [-4.16, -4.72, 44.77], [-5.21, -7.5, 44.76], [-6.6, -4.29, 43.82], [-2.8, -4.29, 43.85], [-2.42, -5.73, 42.92], [-6.98, -6.48, 42.92], [-5.09, -4.66, 42.01], [-4.31, -7.55, 42.01], [-4.69, -6.1, 41.08], [-8.5, -6.11, 41.11], [-3.31, -5.68, 40.17], [-6.05, -6.53, 40.16], [-7.95, -4.72, 39.1], [-5.21, -3.87, 39.09], [-2.81, -4.29, 38.14], [-6.59, -4.29, 38.18], [-6.2, -5.73, 37.25], [-6.98, -2.84, 37.25], [-8.87, -4.72, 36.25], [-4.32, -3.87, 36.28], [-8.48, -6.11, 35.3], [-4.71, -6.11, 35.39], [-7.02, -5.76, 34.45], [-6.17, -2.82, 34.46], [-4.35, -4.62, 33.52], [-5.05, -7.64, 33.48], [-6.52, -4.19, 32.63], [-2.8, -4.22, 32.76], [-2.48, -5.58, 31.66], [-6.86, -6.67, 31.65], [-1.16, -1.04, 53.16], [-8.23, -3.7, 53.3], [-0.93, -2.47, 52.28], [-4.74, -2.6, 52.23], [-6.93, -2.21, 51.4], [-2.51, -2.86, 51.46], [-4.29, -1.04, 50.45], [-1.3, -0.29, 50.46], [-6.58, -0.67, 49.6], [-2.83, -0.65, 49.6], [-2.42, -2.03, 48.67], [-6.98, -10.2, 48.64], [-5.09, -1.02, 47.68], [-0.52, -0.28, 47.68], [-4.69, -2.47, 46.76], [-0.93, -2.47, 46.78], [-3.31, -2.05, 45.84], [-6.05, -10.16, 45.83], [-7.95, -1.08, 44.77], [-1.43, -3.87, 44.76], [-2.81, -0.66, 43.82], [-6.59, -0.65, 43.85], [-6.2, -2.1, 42.92], [-3.2, -2.84, 42.92], [-1.31, -1.02, 42.01], [-8.09, -3.92, 42.01], [-0.91, -2.47, 41.08], [-4.71, -2.47, 41.11], [-7.1, -2.05, 40.17], [-2.26, -2.89, 40.16], [-4.16, -1.08, 39.1], [-1.43, -0.23, 39.09], [-6.6, -0.66, 38.14], [-2.8, -0.65, 38.18], [-2.42, -2.1, 37.25], [-6.98, -10.11, 37.25], [-5.08, -1.09, 36.28], [-0.52, -0.19, 36.26], [-4.69, -2.47, 35.34], [-0.9, -2.49, 35.41], [-3.22, -2.13, 34.46], [-6.22, -10.13, 34.48], [-0.55, -0.91, 33.5], [-8.83, -3.93, 33.54], [-2.79, -0.56, 32.73], [-6.57, -0.65, 32.65], [-6.35, -2.04, 31.71], [-3.06, -2.94, 31.76], [-8.73, -8.31, 53.16], [-4.44, -0.07, 53.3], [-8.5, -9.74, 52.28], [-4.74, -9.87, 52.23], [-6.93, -9.48, 51.4], [-10.08, -10.13, 51.46], [-4.29, -8.31, 50.45], [-8.87, -7.56, 50.46], [-6.58, -7.94, 49.6], [-2.83, -7.92, 49.6], [-9.99, -9.3, 48.67], [-3.2, -6.56, 48.64], [-5.09, -8.29, 47.68], [-8.09, -7.55, 47.68], [-4.69, -9.74, 46.76], [-8.5, -9.74, 46.78], [-3.31, -9.32, 45.84], [-9.83, -6.53, 45.83], [-7.95, -8.35, 44.77], [-5.21, -0.23, 44.76], [-2.81, -7.93, 43.82], [-6.59, -7.92, 43.85], [-6.2, -9.37, 42.92], [-10.77, -10.11, 42.92], [-8.88, -8.29, 42.01], [-4.31, -0.28, 42.01], [-8.48, -9.74, 41.08], [-4.71, -9.74, 41.11], [-7.1, -9.32, 40.17], [-9.83, -10.16, 40.16], [-4.16, -8.35, 39.1], [-9.0, -7.5, 39.09], [-6.6, -7.93, 38.14], [-2.8, -7.92, 38.18], [-9.99, -9.37, 37.25], [-3.2, -6.48, 37.25], [-5.08, -8.39, 36.25], [-8.1, -7.49, 36.26], [-4.69, -9.74, 35.3], [-8.48, -9.74, 35.42], [-10.75, -9.35, 34.45], [-2.41, -6.47, 34.42], [-8.19, -8.28, 33.47], [-5.0, -0.32, 33.47], [-2.81, -7.99, 32.73], [-6.61, -7.97, 32.64], [-6.36, -9.35, 31.72], [-10.58, -10.22, 31.68]], "relaxed_positions_A": [[-4.73, -10.39, 7.18], [-6.62, -9.37, 8.54], [-4.73, -1.71, 8.46], [-6.63, -6.8, 9.01], [-6.63, -1.33, 10.14], [-4.73, -7.1, 10.68], [-6.62, -3.82, 10.76], [-4.73, -9.61, 11.33], [-4.73, -4.09, 12.45], [-6.62, -9.29, 13.01], [-4.73, -1.61, 13.12], [-6.62, -6.8, 13.6], [-6.62, -1.34, 14.82], [-4.73, -7.06, 15.3], [-6.62, -3.84, 15.4], [-4.73, -9.56, 15.88], [-4.73, -4.11, 17.11], [-6.62, -9.29, 17.58], [-4.73, -1.61, 17.69], [-6.62, -6.8, 18.17], [-6.62, -1.34, 19.39], [-4.73, -7.06, 19.87], [-6.62, -3.84, 19.97], [-4.73, -9.56, 20.45], [-4.73, -4.11, 21.68], [-6.62, -9.29, 22.16], [-4.73, -1.61, 22.26], [-6.62, -6.8, 22.74], [-6.62, -1.34, 23.96], [-4.73, -7.06, 24.44], [-6.62, -3.83, 24.53], [-4.74, -9.54, 25.13], [-4.74, -4.12, 26.23], [-6.64, -9.29, 26.87], [-4.65, -1.57, 26.79], [-6.7, -6.83, 27.47], [-6.56, -1.42, 28.53], [-4.76, -7.12, 29.17], [-6.62, -3.94, 28.51], [-4.88, -4.78, 29.98], [-8.52, -10.39, 7.18], [-10.41, -9.37, 8.54], [-0.95, -1.71, 8.46], [-2.84, -6.8, 9.01], [-2.84, -1.33, 10.14], [-8.52, -7.1, 10.68], [-2.84, -3.82, 10.76], [-8.52, -9.61, 11.33], [-8.52, -4.09, 12.45], [-10.41, -9.29, 13.01], [-0.95, -1.61, 13.12], [-2.84, -6.8, 13.6], [-2.84, -1.34, 14.82], [-8.52, -7.06, 15.3], [-2.84, -3.84, 15.4], [-8.52, -9.56, 15.88], [-8.52, -4.11, 17.11], [-10.41, -9.29, 17.58], [-0.95, -1.61, 17.69], [-2.84, -6.8, 18.17], [-2.84, -1.34, 19.39], [-8.52, -7.06, 19.87], [-2.84, -3.84, 19.97], [-8.52, -9.56, 20.45], [-8.52, -4.11, 21.68], [-10.41, -9.29, 22.16], [-0.95, -1.61, 22.26], [-2.84, -6.8, 22.74], [-2.84, -1.34, 23.96], [-8.52, -7.06, 24.44], [-2.84, -3.82, 24.47], [-8.54, -9.54, 25.14], [-8.54, -4.14, 26.16], [-10.44, -9.27, 26.85], [-0.94, -1.59, 26.84], [-2.88, -6.77, 27.4], [-2.81, -1.38, 28.53], [-8.62, -7.24, 29.17], [-2.83, -3.98, 28.86], [-8.64, -5.05, 30.36], [-4.94, -4.69, 53.17], [-4.44, -7.35, 53.31], [-4.71, -6.12, 52.29], [-8.52, -6.25, 52.24], [-3.14, -5.86, 51.41], [-6.29, -6.5, 51.47], [-8.07, -4.68, 50.46], [-5.08, -3.93, 50.47], [-2.8, -4.31, 49.61], [-6.61, -4.3, 49.61], [-6.2, -5.67, 48.68], [-6.98, -2.94, 48.65], [-8.88, -4.67, 47.69], [-4.3, -3.93, 47.69], [-8.47, -6.11, 46.77], [-4.71, -6.12, 46.79], [-7.1, -5.69, 45.85], [-6.04, -2.9, 45.84], [-4.16, -4.73, 44.78], [-5.21, -7.51, 44.77], [-6.6, -4.3, 43.83], [-2.8, -4.3, 43.86], [-2.41, -5.74, 42.93], [-6.98, -6.49, 42.94], [-5.09, -4.67, 42.02], [-4.3, -7.56, 42.02], [-4.69, -6.11, 41.1], [-8.49, -6.12, 41.12], [-3.31, -5.69, 40.18], [-6.04, -6.54, 40.17], [-7.94, -4.73, 39.11], [-5.21, -3.88, 39.1], [-2.81, -4.3, 38.16], [-6.58, -4.3, 38.19], [-6.2, -5.74, 37.26], [-6.98, -2.85, 37.26], [-8.87, -4.75, 36.3], [-4.3, -3.86, 36.3], [-8.5, -6.13, 35.34], [-4.72, -6.12, 35.37], [-7.05, -5.8, 34.49], [-6.11, -2.8, 34.5], [-4.36, -4.68, 33.51], [-5.03, -7.67, 33.55], [-6.44, -4.29, 32.43], [-2.82, -4.26, 32.74], [-2.47, -5.58, 31.64], [-6.79, -6.6, 31.73], [-1.16, -1.05, 53.17], [-8.23, -3.71, 53.31], [-0.92, -2.48, 52.29], [-4.74, -2.61, 52.24], [-6.93, -2.22, 51.41], [-2.51, -2.87, 51.47], [-4.29, -1.05, 50.46], [-1.3, -0.3, 50.47], [-6.58, -0.68, 49.61], [-2.82, -0.66, 49.61], [-2.41, -2.04, 48.68], [-6.98, -10.21, 48.65], [-5.09, -1.03, 47.69], [-0.52, -0.29, 47.69], [-4.69, -2.48, 46.77], [-0.92, -2.48, 46.79], [-3.31, -2.06, 45.85], [-6.04, -10.17, 45.84], [-7.94, -1.09, 44.78], [-1.42, -3.88, 44.77], [-2.81, -0.67, 43.83], [-6.58, -0.66, 43.86], [-6.2, -2.11, 42.93], [-3.2, -2.85, 42.94], [-1.31, -1.03, 42.02], [-8.09, -3.93, 42.02], [-0.9, -2.48, 41.1], [-4.71, -2.48, 41.12], [-7.1, -2.06, 40.18], [-2.26, -2.9, 40.17], [-4.16, -1.09, 39.11], [-1.42, -0.24, 39.1], [-6.6, -0.67, 38.16], [-2.8, -0.66, 38.19], [-2.41, -2.11, 37.26], [-6.98, -10.12, 37.26], [-5.09, -1.07, 36.34], [-0.52, -0.2, 36.28], [-4.69, -2.45, 35.38], [-0.88, -2.52, 35.36], [-3.2, -2.06, 34.5], [-6.19, -10.13, 34.48], [-0.57, -1.03, 33.49], [-8.94, -4.0, 33.63], [-2.81, -0.64, 32.75], [-6.57, -0.71, 32.65], [-6.3, -2.05, 31.67], [-3.05, -2.9, 31.82], [-8.73, -8.32, 53.17], [-4.44, -0.08, 53.31], [-8.5, -9.75, 52.29], [-4.74, -9.88, 52.24], [-6.93, -9.49, 51.41], [-10.08, -10.14, 51.47], [-4.29, -8.32, 50.46], [-8.87, -7.57, 50.47], [-6.58, -7.95, 49.61], [-2.82, -7.93, 49.61], [-9.98, -9.31, 48.68], [-3.19, -6.57, 48.65], [-5.09, -8.3, 47.69], [-8.09, -7.56, 47.69], [-4.69, -9.75, 46.77], [-8.49, -9.75, 46.79], [-3.31, -9.33, 45.85], [-9.83, -6.54, 45.84], [-7.94, -8.36, 44.78], [-5.21, -0.24, 44.77], [-2.81, -7.94, 43.83], [-6.58, -7.93, 43.86], [-6.2, -9.38, 42.93], [-10.77, -10.12, 42.94], [-8.88, -8.3, 42.02], [-4.3, -0.29, 42.02], [-8.47, -9.75, 41.1], [-4.71, -9.75, 41.12], [-7.1, -9.33, 40.18], [-9.83, -10.17, 40.17], [-4.16, -8.36, 39.11], [-8.99, -7.51, 39.1], [-6.6, -7.94, 38.16], [-2.8, -7.93, 38.19], [-9.98, -9.38, 37.26], [-3.2, -6.49, 37.26], [-5.08, -8.39, 36.29], [-8.1, -7.52, 36.3], [-4.7, -9.74, 35.33], [-8.49, -9.75, 35.41], [-10.75, -9.39, 34.47], [-2.42, -6.55, 34.46], [-8.19, -8.31, 33.47], [-5.02, -0.35, 33.5], [-2.8, -8.03, 32.74], [-6.59, -7.97, 32.68], [-6.32, -9.29, 31.72], [-10.61, -10.26, 31.72]], "largest_force_eV_per_A": 0.027}, "notes_on_the_results": {"warnings": ["In the slab of BiVO₄, the elements' potentials have shifted from the bulk's by amounts that differ by 0.30 eV, and their mean places its edges.", "The calculated cell of GeSe differs in shape from its measured one by over 5%, so the fit and the strains may not be the real crystal's.", "The comparison with measurements had no search of the whole zone, and took every spin–orbit shift from r²SCAN, so it doesn't test how the edges of BiVO₄ are found here."]}, "run_times": ["structure search with the learned potential PET-MAD and D3 (224 atoms): 629 s on 16 vCPUs (AMD EPYC).", "r²SCAN+rVV10 potentials and edges of a bulk crystal in our DFT code, 2 runs (8 to 12 atoms): 7 s each on 16 vCPUs (AMD EPYC).", "HSE06 band edges of a bulk crystal in our DFT code, 2 runs (8 to 12 atoms): 10 to 14 s each on 16 vCPUs (AMD EPYC).", "r²SCAN+rVV10 relaxation of a slab in our DFT code, 5 runs (80 to 224 atoms): 165 to 1,977 s each on 16 vCPUs (Intel Xeon).", "r²SCAN+rVV10 single point of a slab in our DFT code, 5 runs (80 to 224 atoms): 150 to 935 s each on 16 vCPUs (Intel Xeon).", "HSE06 band edges of GeSe, at listed points and over the zone, in our DFT code (8 atoms): 22 s on 16 vCPUs (Intel Xeon).", "HSE06 band edges of BiVO₄, at listed points and over the zone, in our DFT code (12 atoms): 19 s on 16 vCPUs (AMD EPYC).", "HSE06 band edges of BiVO₄ over the zone, without and with spin–orbit coupling, each started from r²SCAN, in our DFT code (12 atoms): 292 s on 16 vCPUs (Intel Xeon)."]}